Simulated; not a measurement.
{"formula": "La3MnAlSe7", "space_group": "P6_3", "property": "phonon spectrum", "method": {"name": "harmonic phonons by finite displacements in r²SCAN+rVV10", "program": "The DFT code for the forces and phonopy 4.13 for the interpolation, with our own scripts for the force constants and sums", "known_error": "In our tests of r²SCAN on magnetic insulators, mostly with a U, the highest optical frequency at Γ, without any longitudinal shift, was typically 1% from the measured one and at worst 35% (17 crystals), and the entropy, which lacks the spins' part, up to 22% too low (4)."}, "notes": ["The force constants are from frozen waves at 4 distinct wavevectors, on a superlattice that is at least 12 Å across.", "The LO–TO splitting is from Born charges and ε∞ found by perturbation theory with PBEsol+U, on the crystal as relaxed in PBEsol+U, with a U of 3.9 eV on Mn, so the longitudinal modes and the highest frequency are less sure than the rest.", "The optical frequencies at Γ are without the shift of the longitudinal modes.", "The sums over the modes are given whether or not the crystal survives to each temperature, and leave out anharmonicity, thermal expansion and the spins' part.", "An instability between the calculated wavevectors could be missed, as could a weak one to a uniform strain.", "The Debye temperature is that of a Debye spectrum with the same mean frequency, and can lie far from the usual one, which rests on the sound waves.", "The dispersion's lines are in the reciprocal axes of the conventional cell, and run from Γ up to the wave that doubles the primitive cell. A point with * is interpolated, which is least sure for the lowest branches, and can make a real mode imaginary. At ζ = 0 the longitudinal modes have their shift for that direction.", "The remaining notes are on the crystal's structure and ground state.", "Without a U, the gap in r²SCAN+rVV10 of a compound with moments on an open d shell can be several times too narrow.", "r²SCAN+rVV10 can choose the wrong magnetic order, or give one to a crystal that really has none."], "structure": {"cell": {"a": 10.582, "c": 6.339}, "sites": [["La", "6c", 0.1456, 0.3749, 0], ["Mn", "2a", 0, 0, 0.2841], ["Al", "2b", "1/3", "2/3", 0.4156], ["Se", "2b", "1/3", "2/3", 0.7855], ["Se", "6c", 0.0942, 0.2391, 0.5428], ["Se", "6c", 0.0949, 0.5755, 0.2724]], "relaxed_in": "r²SCAN+rVV10", "starting_structure": "a guess, made by putting other elements into another crystal's structure, and relaxing or resizing it with learned potentials"}, "values": {"has_imaginary_modes": false, "highest_frequency_cm-1": 403, "optical_frequencies_at_gamma_cm-1": [42, 63, 63, 65, 65, 65, 68, 69, 69, 75, 81, 81, 89, 89, 90, 90, 98, 98, 100, 100, 106, 106, 112, 114, 116, 116, 117, 120, 121, 121, 125, 134, 134, 134, 135, 135, 139, 139, 140, 140, 141, 146, 146, 146, 149, 153, 156, 158, 158, 159, 163, 163, 168, 168, 175, 175, 177, 177, 187, 197, 197, 208, 210, 346, 346, 357, 357, 388, 393], "highest_longitudinal_frequency_at_gamma_cm-1": 398, "frequencies_at_zone_boundary_cm-1": {"M": [34, 36, 40, 42, 58, 58, 62, 63, 67, 68, 73, 74, 76, 77, 81, 85, 86, 86, 92, 98, 98, 102, 102, 107, 108, 109, 110, 113, 116, 117, 122, 122, 124, 127, 129, 130, 132, 134, 136, 136, 139, 139, 140, 141, 143, 144, 147, 152, 154, 154, 158, 161, 166, 166, 168, 169, 171, 177, 179, 180, 188, 197, 200, 202, 208, 210, 346, 354, 357, 359, 390, 391], "A": [45, 45, 45, 45, 57, 57, 60, 60, 61, 61, 79, 79, 84, 84, 85, 85, 94, 94, 94, 94, 96, 96, 102, 102, 103, 103, 106, 106, 113, 113, 115, 115, 120, 120, 129, 129, 132, 132, 144, 144, 145, 145, 145, 145, 151, 151, 156, 156, 160, 160, 163, 163, 164, 164, 168, 168, 171, 171, 175, 175, 178, 178, 190, 190, 211, 211, 352, 352, 353, 353, 403, 403], "L": [46, 46, 49, 49, 58, 58, 61, 61, 67, 67, 72, 72, 79, 79, 87, 87, 93, 93, 95, 95, 98, 98, 101, 101, 104, 104, 112, 112, 113, 113, 119, 119, 126, 126, 127, 127, 130, 130, 138, 138, 141, 141, 145, 145, 151, 151, 154, 154, 156, 156, 160, 160, 164, 164, 170, 170, 174, 174, 178, 178, 181, 181, 188, 188, 211, 211, 352, 352, 353, 353, 402, 402]}, "dispersion_cm-1": {"(ζ, 0, 0)": {"ζ = 0": [0, 0, 0, 42, 63, 63, 65, 65, 66, 68, 69, 69, 75, 81, 82, 89, 89, 90, 90, 98, 99, 100, 100, 105, 105, 112, 114, 116, 117, 120, 121, 121, 123, 125, 134, 134, 135, 135, 135, 139, 139, 140, 141, 143, 146, 146, 146, 149, 153, 156, 158, 159, 163, 163, 163, 168, 175, 175, 177, 177, 187, 196, 197, 204, 208, 210, 346, 355, 357, 357, 388, 393], "ζ = 1/4*": [21, 22, 34, 44, 57, 61, 62, 62, 66, 68, 70, 73, 74, 81, 83, 87, 87, 89, 92, 97, 98, 101, 103, 106, 106, 111, 112, 114, 115, 119, 121, 122, 123, 125, 131, 133, 133, 134, 135, 138, 139, 140, 140, 141, 143, 144, 147, 151, 153, 155, 157, 160, 164, 166, 167, 169, 172, 176, 178, 179, 188, 197, 198, 204, 209, 209, 346, 354, 357, 358, 389, 393], "ζ = 1/2": [34, 36, 40, 42, 58, 58, 62, 63, 67, 68, 73, 74, 76, 77, 81, 85, 86, 86, 92, 98, 98, 102, 102, 107, 108, 109, 110, 113, 116, 117, 122, 122, 124, 127, 129, 130, 132, 134, 136, 136, 139, 139, 140, 141, 143, 144, 147, 152, 154, 154, 158, 161, 166, 166, 168, 169, 171, 177, 179, 180, 188, 197, 200, 202, 208, 210, 346, 354, 357, 359, 390, 391]}, "(ζ, ζ, 0)": {"ζ = 0": [0, 0, 0, 42, 63, 63, 65, 65, 66, 68, 69, 69, 75, 81, 82, 89, 89, 90, 90, 98, 99, 100, 100, 105, 105, 112, 114, 116, 117, 120, 121, 121, 123, 125, 134, 134, 135, 135, 135, 139, 139, 140, 141, 143, 146, 146, 146, 149, 153, 156, 158, 159, 163, 163, 163, 168, 175, 175, 177, 177, 187, 196, 197, 204, 208, 210, 346, 355, 357, 357, 388, 393], "ζ = 1/3*": [35, 44, 46, 46, 50, 50, 62, 63, 63, 72, 72, 75, 79, 81, 82, 82, 86, 86, 89, 98, 98, 102, 102, 108, 108, 108, 112, 113, 113, 115, 122, 123, 123, 128, 130, 130, 132, 133, 133, 138, 138, 139, 141, 141, 145, 145, 145, 153, 154, 156, 159, 159, 163, 167, 168, 168, 174, 174, 182, 182, 188, 199, 199, 201, 209, 209, 347, 355, 355, 360, 391, 391], "ζ = 1/2": [34, 36, 40, 42, 58, 58, 62, 63, 67, 68, 73, 74, 76, 77, 81, 85, 86, 86, 92, 98, 98, 102, 102, 107, 108, 109, 110, 113, 116, 117, 122, 122, 124, 127, 129, 130, 132, 134, 136, 136, 139, 139, 140, 141, 143, 144, 147, 152, 154, 154, 158, 161, 166, 166, 168, 169, 171, 177, 179, 180, 188, 197, 200, 202, 208, 210, 346, 354, 357, 359, 390, 391]}, "(0, 0, ζ)": {"ζ = 0": [0, 0, 0, 44, 63, 63, 65, 65, 68, 69, 69, 69, 75, 81, 81, 89, 89, 90, 90, 98, 98, 100, 100, 105, 105, 112, 116, 116, 117, 120, 121, 121, 125, 132, 134, 134, 135, 135, 139, 139, 140, 140, 141, 146, 146, 146, 148, 153, 156, 158, 158, 158, 159, 163, 163, 168, 168, 175, 175, 177, 187, 188, 197, 197, 210, 210, 346, 346, 357, 357, 393, 398], "ζ = 1/4*": [30, 31, 47, 51, 53, 54, 54, 61, 68, 68, 70, 75, 81, 83, 83, 85, 88, 91, 94, 94, 98, 98, 102, 106, 110, 111, 113, 114, 114, 119, 121, 123, 123, 123, 128, 130, 130, 132, 136, 138, 142, 142, 143, 145, 148, 149, 153, 154, 155, 157, 159, 162, 163, 166, 169, 169, 171, 171, 172, 179, 184, 188, 190, 191, 210, 211, 348, 348, 356, 356, 398, 401], "ζ = 1/2": [45, 45, 45, 45, 57, 57, 60, 60, 61, 61, 79, 79, 84, 84, 85, 85, 94, 94, 94, 94, 96, 96, 102, 102, 103, 103, 106, 106, 113, 113, 115, 115, 120, 120, 129, 129, 132, 132, 144, 144, 145, 145, 145, 145, 151, 151, 156, 156, 160, 160, 163, 163, 164, 164, 168, 168, 171, 171, 175, 175, 178, 178, 190, 190, 211, 211, 352, 352, 353, 353, 403, 403]}}, "density_of_states": {"bin_width_cm-1": 25, "percent_of_modes": [0, 5, 12, 13, 17, 18, 16, 8, 3, 0, 0, 0, 0, 1, 4, 2, 1]}, "mean_frequency_cm-1": 143, "mean_frequency_by_element_cm-1": {"La": 102, "Mn": 134, "Al": 320, "Se": 136}, "debye_temperature_of_the_mean_frequency_K": 274, "widest_gap_cm-1": 134, "branch_groups": [{"branches": 66, "range_cm-1": [0, 212], "kinetic_energy_percent": {"Se": 62, "La": 27}}, {"branches": 4, "range_cm-1": [346, 360], "kinetic_energy_percent": {"Al": 81, "Se": 19}}, {"branches": 2, "range_cm-1": [388, 403], "kinetic_energy_percent": {"Al": 84, "Se": 15}}], "zero_point_energy_meV_per_atom": 26.6, "vibrational_free_energy_meV_per_atom": {"50 K": 26, "100 K": 21, "200 K": -3, "298 K": -37, "600 K": -186, "1000 K": -444}, "vibrational_entropy_J_per_K_mol_atoms": {"50 K": 5.1, "100 K": 14.8, "200 K": 29.0, "298 K": 38.2, "600 K": 55.2, "1000 K": 67.9}, "isochoric_heat_capacity_J_per_K_mol_atoms": {"50 K": 9.7, "100 K": 17.8, "200 K": 22.5, "298 K": 23.7, "600 K": 24.6, "1000 K": 24.8}, "isochoric_specific_heat_at_298_K_J_per_g_K": 0.271, "mean_on_site_force_constant_N_per_m": {"La": 103, "Mn": 63, "Al": 180, "Se": 101}, "rms_displacement_along_one_axis_at_298_K_Å": {"La": 0.099, "Mn": 0.108, "Al": 0.098, "Se": 0.097}, "rms_displacement_along_one_axis_at_0_K_Å": {"La": 0.038, "Mn": 0.051, "Al": 0.051, "Se": 0.043}, "rms_displacement_by_axis_at_298_K_Å": {"La": {"c": 0.107, "perpendicular to c": 0.094}, "Mn": {"c": 0.107, "perpendicular to c": 0.109}, "Al": {"c": 0.087, "perpendicular to c": 0.102}, "Se": {"c": 0.1, "perpendicular to c": 0.096}}}, "ground_state": {"method": "r²SCAN+rVV10", "program": "dft", "energy_above_hull_meV_per_atom": 0, "magnetic_order": "antiferromagnetic"}, "notes_on_the_results": {"notes": ["The zone's boundary is listed only where a wave doubles the cell. The softest mode there has 53% of its kinetic energy on La and 44% on Se, and moves the atoms mostly perpendicular to c. La moves furthest.", "The forces are those of its calculated antiferromagnetic order at 0 K."]}, "run_times": {"this_property": ["r²SCAN+rVV10 single point, 109 runs (spin-polarised): from 76 s (24 atoms, 72 k-points) to 5.0 min (48 atoms, 36 k-points) on 16 vCPUs (AMD EPYC), summing to 5.8 h.", "PBEsol+U single point (24 atoms, 36 k-points, spin-polarised): 62 s on 4 vCPUs (AMD EPYC).", "PBEsol+U single point (24 atoms, 96 k-points, spin-polarised): 36 s on 16 vCPUs (AMD EPYC).", "PBEsol+U relaxation (24 atoms, 36 k-points, spin-polarised, 5 steps): 40 s on 16 vCPUs (AMD EPYC).", "PBEsol+U single point with band energies, 4 runs (24 atoms, 96 k-points, spin-polarised): from 60 s (bands at 26 k-points) to 70 s (bands at 42 k-points) on 16 vCPUs (AMD EPYC), summing to 4.3 min.", "PBEsol+U DFPT permittivity and Born charges with their ground state (24 atoms, 45 k-points, further k-points of its own for the field's response, spin-polarised): 4.1 min on 16 vCPUs (AMD EPYC).", "phonopy, phonon spectrum and thermal properties from given force constants (24 atoms): 4 s on 4 vCPUs (AMD EPYC).", "phonopy, phonon density of states from given force constants (24 atoms): 2 s on 4 vCPUs (AMD EPYC).", "phonopy, phonon dispersion from given force constants (24 atoms): 2 s on 4 vCPUs (AMD EPYC).", "Together these used 96 vCPU-hours."]}}